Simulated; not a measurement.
{"material": "amorphous SiO₂/largely crystalline HfO₂ with an oxide layer of 75% Zr and 25% Ce", "family": "dipole layers between amorphous silica and largely crystalline hafnia", "design": {"dopant": "Ce", "codopant": "Zr", "share": 75}, "added_cations_1e14_per_cm2": {"Ce": 1.81, "Zr": 5.44}, "method": "Learned potentials made this structure. NEP89 quenched the two films, and PET-MAD relaxed them, and then, with every mass set to 25 u, melted the middle of the stack at 5000 K, held it at 3200 K for 4.5 ps, cooled it to 1400 K in 9 ps and then to 100 K, and relaxed it. r²SCAN at 500 eV (PAW, Γ point, dipole correction) then relaxed it for up to 12 steps, towards 0.12 eV/Å. Atoms tagged 0 stayed where the potentials put them, and those tagged 2 moved as one body. The undoped stacks' and crystalline oxides' values were calculated beforehand in the DFT code, with the same PAW files. A threshold shift is the vacuum step of a blank, which is the same stack with a layer of HfO₂, less this stack's.", "check_against_measurements": "This method missed its check: for six elements, differences between mean shifts were 0.32 V off, where 0.25 was allowed and predicting no change gives 0.44. That supports a large change's direction, and not its size. The other quantities are unchecked. No measured shift was compared for Ce. No measured shift was compared for Zr.", "limits": "There is no silicon channel, gate metal or fixed charge, and the layer was put at the interface by hand. The potentials have no explicit long-range electrostatics. PET-MAD's energies favour large dipoles more than r²SCAN's do, so it probably exaggerates differences between layers. The slab's free faces can set its gap. The melt's height is fixed by an assumed volume for each oxide, which the added thickness mostly repeats.", "note": "This is one small glass. Its step scatters from glass to glass by 0.6 to 1.2 V, depending on the layer, so only the mean of many is a prediction. A state's shares are as the DFT code divides it among the atoms, and another division would give other shares.", "zero_of_the_shifts": "The blank only adds HfO₂ to HfO₂, which should shift nothing, yet its vacuum step lies 0.26 ± 0.05 V from that of the stack with no layer, for an unknown cause. So the zero of these shifts is unsure by about that much, and those from the blank were mostly more negative than the measured ones.", "threshold_shift_of_all_cells_V": {"mean": -0.289, "standard_error": 0.06, "cells": 124, "mean_from_the_stack_with_no_layer": -0.02}, "r2SCAN": {"vacuum_step_hafnia_less_silica_eV": -1.229, "slab_gap_eV": 1.796, "highest_filled_state_shares": {"O": 0.94, "Si": 0.0, "Hf": 0.05, "Zr": 0.0, "Ce": 0.0}, "lowest_empty_state_shares": {"O": 0.04, "Si": 0.0, "Hf": 0.0, "Zr": 0.0, "Ce": 0.96}, "threshold_shift_V": -0.037, "largest_force_left_eV_per_angstrom": 0.071, "dopants": {"Ce": {"effective_coordination_number": 5.26, "oxygen_bond_angstrom": 2.243, "share_of_its_oxygens_on_Si": 0.36, "share_of_its_oxygens_on_Hf": 0.55}, "Zr": {"effective_coordination_number": 4.95, "oxygen_bond_angstrom": 2.071, "share_of_its_oxygens_on_Si": 0.42, "share_of_its_oxygens_on_Hf": 0.58}}, "Si_O_Si_bridges": 41, "oxygens_on_one_Si": 14, "O_O_bonds": 0}, "structure_from_the_learned_potentials": {"cell_angstrom": [10.5, 10.5, 29.0], "elements": "O O Si O O O O O O Si Si O Si Si Si O O O Si O O O Si O O O Si Si O O Si O O O Si O Si O O Si O O O O O Si O Si O Si Si O O Si Si Si O O O O O Si O O O O Si Si O O O O Hf O O Hf Hf O O Hf O O O Hf O O O O O O O O O Hf O O O Hf Hf O O Hf O Hf O O Hf O Hf O Hf O O O Hf O Hf Hf O O O O O Hf Hf O Hf Hf Hf Hf O O O O O O Hf O O O O Hf O O O Zr O O O Zr O Zr O O Ce O O O O O O Zr Zr O Zr Ce O O", "tags": "011110111000001011111011111000010110111000100010011000110110111011010101211221211111222112112222112221111222212121111222221121121111112211222222111111111111111111111111", "positions_angstrom": [[4.499, 5.243, 7.965], [1.989, 2.682, 9.666], [6.854, 3.479, 16.622], [2.65, 2.957, 16.162], [4.532, 8.557, 12.104], [5.368, 9.921, 7.794], [8.432, 7.123, 13.45], [9.1, 0.464, 10.051], [0.187, 6.597, 9.692], [0.792, 3.009, 8.615], [7.914, 2.068, 6.341], [8.447, 5.785, 8.474], [2.76, 0.124, 5.6], [0.438, 2.083, 5.83], [9.072, 6.672, 9.654], [2.792, 8.955, 5.187], [0.267, 6.635, 12.441], [8.803, 8.285, 9.493], [1.089, 6.406, 11.02], [8.63, 5.977, 11.076], [0.685, 9.406, 10.059], [0.823, 3.657, 5.446], [5.427, 7.277, 11.718], [5.969, 1.23, 9.765], [9.247, 9.117, 11.896], [7.819, 2.641, 10.929], [2.433, 3.639, 10.903], [3.788, 9.513, 7.988], [1.086, 4.467, 7.896], [6.609, 2.054, 5.336], [2.963, 7.455, 6.018], [5.236, 6.508, 10.28], [4.731, 3.863, 5.71], [6.061, 3.974, 9.687], [4.887, 5.093, 9.547], [4.02, 1.155, 5.182], [5.559, 2.13, 13.451], [2.273, 7.49, 10.927], [6.893, 7.966, 11.599], [8.201, 5.135, 7.017], [9.337, 1.757, 5.588], [6.716, 5.608, 6.448], [2.555, 2.941, 12.332], [8.079, 3.522, 7.045], [2.84, 0.066, 7.22], [6.01, 0.874, 8.21], [5.27, 6.201, 12.968], [5.057, 2.26, 5.868], [9.622, 5.495, 6.247], [9.255, 1.969, 10.67], [6.276, 2.624, 10.554], [3.342, 8.028, 7.495], [1.396, 0.926, 5.14], [5.08, 5.308, 6.435], [2.185, 9.121, 10.634], [9.259, 5.988, 12.58], [7.493, 1.018, 7.531], [2.288, 9.924, 12.043], [4.447, 2.969, 14.352], [1.676, 6.366, 6.035], [1.36, 4.835, 11.121], [7.961, 8.512, 12.661], [9.962, 2.908, 9.54], [4.261, 6.503, 5.637], [3.324, 9.554, 9.56], [8.463, 3.602, 16.147], [0.707, 5.04, 6.384], [9.593, 9.456, 10.341], [0.707, 1.94, 7.412], [3.717, 4.446, 10.409], [5.08, 1.998, 7.481], [5.378, 2.526, 11.898], [9.08, 4.715, 22.321], [5.638, 5.026, 20.231], [9.092, 5.126, 20.117], [3.828, 2.128, 23.426], [7.328, 2.129, 23.428], [5.069, 0.614, 13.93], [5.577, 6.078, 23.801], [1.869, 8.769, 18.599], [7.393, 9.508, 13.749], [1.882, 10.185, 20.196], [6.056, 7.385, 15.542], [8.988, 9.138, 18.474], [0.324, 8.852, 22.045], [9.081, 3.273, 23.85], [3.828, 8.851, 22.042], [5.288, 7.153, 18.795], [9.14, 4.622, 13.393], [3.832, 6.129, 21.843], [7.382, 0.125, 18.201], [2.289, 7.262, 19.802], [7.322, 8.85, 22.043], [9.072, 9.964, 22.328], [7.326, 6.131, 21.843], [9.073, 0.829, 23.8], [2.108, 4.802, 20.216], [0.515, 6.046, 19.753], [5.576, 9.968, 22.331], [7.332, 3.601, 22.034], [2.077, 3.271, 23.844], [0.291, 1.121, 19.643], [8.12, 5.698, 17.884], [4.154, 1.46, 16.017], [10.415, 7.788, 18.937], [0.328, 6.132, 21.841], [5.58, 4.717, 22.319], [5.576, 0.832, 23.807], [0.325, 7.374, 23.431], [6.121, 2.076, 16.26], [3.826, 7.375, 23.431], [0.275, 2.269, 17.74], [9.072, 8.519, 23.855], [3.738, 9.556, 18.594], [7.205, 6.152, 19.625], [9.232, 0.931, 15.266], [5.706, 9.106, 18.399], [0.326, 2.128, 23.425], [2.076, 6.076, 23.797], [3.83, 3.6, 22.033], [2.076, 0.829, 23.798], [0.324, 0.88, 21.842], [0.602, 2.541, 14.642], [7.123, 1.475, 19.732], [7.322, 7.375, 23.432], [0.506, 4.808, 18.162], [1.397, 7.414, 15.273], [2.076, 9.963, 22.326], [3.774, 0.878, 19.741], [3.884, 5.913, 19.628], [0.383, 10.231, 17.927], [9.223, 10.263, 20.166], [7.513, 8.11, 19.334], [10.15, 6.467, 15.607], [3.834, 0.88, 21.844], [2.076, 8.518, 23.854], [9.25, 3.733, 18.171], [3.556, 1.628, 17.896], [7.323, 0.881, 21.844], [0.328, 3.601, 22.031], [5.573, 8.522, 23.86], [2.08, 4.715, 22.319], [9.076, 6.078, 23.799], [5.579, 3.275, 23.846], [7.134, 2.21, 13.834], [2.353, 3.547, 14.25], [2.042, 2.181, 19.808], [5.639, 10.16, 20.142], [6.113, 4.774, 15.952], [4.703, 6.213, 14.848], [5.283, 10.093, 16.577], [2.202, 3.42, 18.15], [7.177, 3.244, 18.247], [0.67, 9.275, 15.196], [8.105, 6.479, 15.83], [9.87, 1.972, 12.166], [2.57, 5.484, 14.694], [3.602, 4.806, 18.05], [9.086, 2.355, 19.707], [3.355, 7.941, 14.52], [8.279, 8.697, 16.623], [0.656, 0.66, 15.849], [9.17, 2.644, 13.919], [5.33, 2.15, 19.895], [3.593, 9.643, 13.483], [7.221, 10.469, 15.603], [2.111, 7.594, 17.027], [2.648, 0.466, 15.074]]}, "structure_after_r2SCAN": {"cell_angstrom": [10.5, 10.5, 29.0], "elements": "O O Si O O O O O O Si Si O Si Si Si O O O Si O O O Si O O O Si Si O O Si O O O Si O Si O O Si O O O O O Si O Si O Si Si O O Si Si Si O O O O O Si O O O O Si Si O O O O Hf O O Hf Hf O O Hf O O O Hf O O O O O O O O O Hf O O O Hf Hf O O Hf O Hf O O Hf O Hf O Hf O O O Hf O Hf Hf O O O O O Hf Hf O Hf Hf Hf Hf O O O O O O Hf O O O O Hf O O O Zr O O O Zr O Zr O O Ce O O O O O O Zr Zr O Zr Ce O O", "tags": "011110111000001011111011111000010110111000100010011000110110111011010101211221211111222112112222112221111222212121111222221121121111112211222222111111111111111111111111", "positions_angstrom": [[4.499, 5.243, 7.965], [2.01, 2.668, 9.632], [7.054, 3.49, 16.475], [2.778, 2.97, 16.012], [4.673, 8.576, 12.008], [5.368, 9.921, 7.794], [8.53, 7.161, 13.348], [9.222, 0.459, 9.957], [0.293, 6.529, 9.637], [0.792, 3.009, 8.615], [7.914, 2.068, 6.341], [8.447, 5.785, 8.474], [2.76, 0.124, 5.6], [0.438, 2.083, 5.83], [9.176, 6.658, 9.6], [2.792, 8.955, 5.187], [0.378, 6.664, 12.375], [8.947, 8.272, 9.413], [1.201, 6.374, 10.966], [8.74, 5.974, 11.026], [0.802, 9.374, 10.014], [0.823, 3.657, 5.446], [5.555, 7.287, 11.628], [5.977, 1.232, 9.762], [9.356, 9.135, 11.818], [7.876, 2.584, 10.878], [2.517, 3.593, 10.862], [3.788, 9.513, 7.988], [1.086, 4.467, 7.896], [6.609, 2.054, 5.336], [2.963, 7.455, 6.018], [5.303, 6.496, 10.222], [4.731, 3.863, 5.71], [6.151, 3.981, 9.602], [4.951, 5.078, 9.516], [4.02, 1.155, 5.182], [5.695, 2.201, 13.36], [2.388, 7.453, 10.874], [7.02, 7.964, 11.441], [8.201, 5.135, 7.017], [9.337, 1.757, 5.588], [6.716, 5.608, 6.448], [2.684, 2.838, 12.256], [8.079, 3.522, 7.045], [2.84, 0.066, 7.22], [6.01, 0.874, 8.21], [5.456, 6.23, 12.896], [5.057, 2.26, 5.868], [9.622, 5.495, 6.247], [9.32, 1.948, 10.618], [6.346, 2.642, 10.487], [3.342, 8.028, 7.495], [1.396, 0.926, 5.14], [5.08, 5.308, 6.435], [2.279, 9.089, 10.63], [9.375, 6.015, 12.516], [7.493, 1.018, 7.531], [2.374, 9.869, 12.048], [4.595, 3.054, 14.263], [1.676, 6.366, 6.035], [1.477, 4.807, 11.161], [8.047, 8.529, 12.534], [9.969, 2.959, 9.523], [4.261, 6.503, 5.637], [3.401, 9.566, 9.566], [8.657, 3.57, 15.99], [0.707, 5.04, 6.384], [9.714, 9.452, 10.262], [0.707, 1.94, 7.412], [3.8, 4.401, 10.376], [5.08, 1.998, 7.481], [5.464, 2.634, 11.835], [9.291, 4.723, 22.114], [5.842, 5.039, 20.021], [9.302, 5.143, 19.919], [4.04, 2.136, 23.22], [7.54, 2.137, 23.222], [5.215, 0.687, 13.821], [5.788, 6.086, 23.595], [2.078, 8.788, 18.401], [7.414, 9.52, 13.586], [2.084, 10.189, 19.995], [6.187, 7.388, 15.5], [9.19, 9.158, 18.267], [0.536, 8.86, 21.838], [9.292, 3.281, 23.644], [4.039, 8.859, 21.835], [5.486, 7.179, 18.61], [9.261, 4.66, 13.341], [4.043, 6.137, 21.636], [7.578, 0.131, 17.987], [2.502, 7.276, 19.588], [7.534, 8.858, 21.837], [9.284, 9.972, 22.121], [7.537, 6.139, 21.636], [9.285, 0.837, 23.594], [2.318, 4.807, 19.995], [0.726, 6.079, 19.551], [5.787, 9.975, 22.124], [7.544, 3.609, 21.828], [2.288, 3.278, 23.638], [0.504, 1.138, 19.459], [8.309, 5.681, 17.701], [4.32, 1.531, 15.882], [10.614, 7.815, 18.755], [0.54, 6.14, 21.635], [5.792, 4.725, 22.113], [5.788, 0.84, 23.601], [0.536, 7.382, 23.224], [6.3, 2.099, 16.117], [4.038, 7.383, 23.224], [0.479, 2.296, 17.604], [9.283, 8.527, 23.649], [3.933, 9.604, 18.373], [7.41, 6.166, 19.441], [9.378, 0.916, 15.116], [5.901, 9.113, 18.186], [0.538, 2.136, 23.218], [2.287, 6.083, 23.591], [4.042, 3.607, 21.826], [2.288, 0.837, 23.591], [0.535, 0.888, 21.635], [0.748, 2.529, 14.504], [7.354, 1.466, 19.548], [7.534, 7.383, 23.225], [0.692, 4.844, 17.968], [1.567, 7.384, 15.091], [2.287, 9.97, 22.119], [4.001, 0.903, 19.551], [4.096, 5.927, 19.414], [0.584, 10.244, 17.714], [9.41, 10.282, 19.954], [7.725, 8.112, 19.115], [10.32, 6.467, 15.425], [4.045, 0.888, 21.637], [2.287, 8.526, 23.647], [9.456, 3.744, 18.018], [3.844, 1.77, 17.77], [7.535, 0.889, 21.638], [0.54, 3.608, 21.824], [5.785, 8.53, 23.653], [2.291, 4.722, 22.113], [9.288, 6.085, 23.593], [5.79, 3.283, 23.639], [7.276, 2.26, 13.718], [2.468, 3.569, 14.123], [2.251, 2.186, 19.636], [5.849, 10.149, 19.934], [6.316, 4.779, 15.805], [4.855, 6.199, 14.767], [5.458, 10.12, 16.378], [2.388, 3.46, 18.002], [7.382, 3.244, 18.093], [0.848, 9.263, 14.977], [8.254, 6.528, 15.685], [9.971, 1.965, 12.09], [2.716, 5.51, 14.537], [3.78, 4.87, 17.812], [9.299, 2.374, 19.557], [3.55, 7.938, 14.413], [8.453, 8.718, 16.428], [0.819, 0.612, 15.661], [9.308, 2.679, 13.844], [5.576, 2.142, 19.774], [3.768, 9.652, 13.413], [7.37, 10.527, 15.437], [2.27, 7.592, 16.842], [2.831, 0.47, 14.994]]}, "run_times": ["melt and quench of 2 cells with the learned potential PET-MAD, 64 runs (168 atoms): 2,177 to 7,781 s each on 4 vCPUs (AMD EPYC, Intel Xeon).", "r²SCAN relaxation, 128 runs (168 atoms): 385 to 3,536 s each on 16 vCPUs (AMD EPYC, Intel Xeon).", "HSE06 single point, 4 runs (168 atoms): 550 to 2,776 s each on 16 vCPUs (AMD EPYC, Intel Xeon)."]}